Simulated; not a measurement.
{"formula": "Yb4OCl6", "space_group": "P6_3mc", "property": "electronic permittivity and Born charges", "method": {"name": "HSE06 perturbation theory, with the ions held, on the structure from r²SCAN", "program": "dft", "known_error": "In our tests of HSE06 on 19 crystals without moments, the electronic permittivity was typically 2% from the measured one, and at worst 35% too low."}, "notes": ["The indices and the reflectance, at normal incidence, hold well below the gap and above the vibrations, and the polarisability is by Clausius and Mossotti's relation. A single permittivity is a mean over directions, and the single index and the reflectance follow from the mean electronic permittivity. The principal indices are listed lowest first, and the birefringence is their spread.", "Tensors have x along a and y in the plane of a and b, and a Born tensor is that of the atom at its site's listed position, with a row for each direction of the field. An element's sites are numbered in the structure's order.", "The structure's stability wasn't tested in HSE06.", "The remaining notes are on the crystal's structure and ground state.", "r²SCAN binds trivalent Yb too weakly, by about 0.6 eV for each Yb atom beyond its usual error, and divalent YbCl₂ by 0.4, in our tests against measurement.", "r²SCAN puts ytterbium's filled 4f states too high, so the real gap may be much wider than r²SCAN's.", "With spin–orbit coupling a gap in r²SCAN is usually too narrow, so it needn't be nearer the real one than the gap without."], "caution": "Some of these results are doubtful; see the notes after them.", "values": {"electronic_permittivity": 3.46, "refractive_index": 1.86, "principal_refractive_indices": [1.852, 1.852, 1.875], "birefringence": 0.023, "reflectance_below_the_gap": 0.09, "electronic_polarisability_Å3_per_formula_unit": 26.0, "electronic_permittivity_tensor": [[3.43, 0, 0], [0, 3.43, 0], [0, 0, 3.52]], "born_charges_e": [{"site": "Yb1", "mean": 2.44, "tensor": [[2.22, 0, 0], [0, 2.22, 0], [0, 0, 2.89]]}, {"site": "Yb2", "mean": 2.45, "tensor": [[2.48, -0.02, -0.13], [-0.02, 2.45, 0.07], [-0.11, 0.06, 2.42]]}, {"site": "O", "mean": -2.34, "tensor": [[-2.3, 0, 0], [0, -2.3, 0], [0, 0, -2.42]]}, {"site": "Cl1", "mean": -1.22, "tensor": [[-1.12, -0.22, -0.11], [-0.22, -1.37, 0.06], [-0.09, 0.05, -1.17]]}, {"site": "Cl2", "mean": -1.26, "tensor": [[-1.23, 0.07, -0.04], [0.07, -1.15, 0.02], [-0.05, 0.03, -1.41]]}]}, "structure": {"cell": {"a": 9.051, "c": 6.819}, "sites": [["Yb", "2b", "1/3", "2/3", 0], ["Yb", "6c", 0.1976, 0.8024, 0.4334], ["O", "2b", "1/3", "2/3", 0.3256], ["Cl", "6c", 0.1384, 0.8616, 0.0464], ["Cl", "6c", 0.4643, 0.5357, 0.7213]], "relaxed_in": "r²SCAN", "starting_structure": "a calculated one from the Materials Project"}, "ground_state": {"method": "r²SCAN", "program": "dft", "energy_above_hull_meV_per_atom": 0, "magnetic_order": "none"}, "notes_on_the_results": {"notes": ["Where the gap without exact exchange is narrow or closed, as it is here, HSE06's electronic permittivity can be far off.", "Spin–orbit coupling more than halves the gap in r²SCAN, so these values, which leave it out, may be far off.", "The remaining notes are on the crystal's structure and ground state.", "The ground state's band edges weren't searched for again with spin–orbit coupling, so its gap with that may be too wide."]}, "run_times": {"this_property": ["HSE06 single point (22 atoms, 36 k-points): 5.0 min on 16 vCPUs (AMD EPYC).", "HSE06 DFPT permittivity and Born charges with their ground state (22 atoms, 36 k-points): 20 min on 32 vCPUs (AMD EPYC).", "Together these used 12 vCPU-hours."]}}